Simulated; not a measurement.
{"formula": "Rb3LaAc2Se6", "space_group": "C2/m", "property": "Bader charges", "method": {"name": "r²SCAN+rVV10, with Bader's analysis of the density", "program": "our DFT code", "known_error": "In our tests on over 100 crystals, our DFT code's and VASP's mean charges of an element differed by 0.01 e in the median, and by about 0.3 e at most, in perchlorates, where our DFT code's match a calculation with all the electrons."}, "notes": ["A Bader charge is not an oxidation state: in a salt it's usually smaller, and in an alloy it also counts how the atoms share the space.", "Our own script averages the atoms' charges, and gives any maximum of the density on a bond between two like atoms of a non-metal or metalloid to those atoms.", "The values leave out spin–orbit coupling.", "The remaining notes are on the crystal's structure and ground state.", "The gap in r²SCAN+rVV10 is typically 20 to 30% too narrow, by our tests.", "With spin–orbit coupling a gap in r²SCAN+rVV10 is usually too narrow, so it needn't be nearer the real one than the gap without."], "structure": {"cell": {"a": 20.514, "b": 4.533, "c": 9.479, "beta": 106.84}, "sites": [["Rb", "2a", 0, 0, 0], ["Rb", "4i", 0.333, 0, 0.6657], ["La", "2c", 0, 0, 0.5], ["Ac", "4i", 0.3346, 0, 0.1687], ["Se", "4i", 0.1549, 0, 0.6009], ["Se", "4i", 0.1752, 0, 0.0628], ["Se", "4i", 0.4928, 0, 0.28]], "relaxed_in": "r²SCAN+rVV10", "starting_structure": "a calculated one from the Alexandria database"}, "values": {"mean_charges_e": {"Rb": 0.79, "La": 1.87, "Ac": 2.0, "Se": -1.38}, "mean_basin_volumes_Å3": {"Rb": 29.5, "La": 22.8, "Ac": 26.2, "Se": 43.0}}, "ground_state": {"method": "r²SCAN+rVV10", "program": "our DFT code", "energy_above_hull_meV_per_atom": 3, "magnetic_order": "none"}, "run_times": {"this_property": ["Our DFT code, r²SCAN+rVV10 single point with Bader charges (12 atoms, 96 k-points): 13 s on 16 vCPUs (AMD EPYC)."]}}